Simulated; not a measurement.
{"series": "Responses to fields and strains: Fluorite oxides with 2 La on cation sites and 2 F on anion sites, in a cell of 32 formula units, stress-free", "what_changes": "the host", "about": "These values are gathered from the members' own records, and the series may have further members that aren't given here. A pair of members is compared in the methods that have both. The methods disagree on it if two put it in opposite orders, each by more than any stated margin, and it's otherwise too close to tell if one is within that margin. Signs are counted likewise. A percentage is null where the mean size is within the margin. Agreement between methods doesn't show that they're right.", "quantities": [{"quantity": "the polar phase's mean static permittivity", "methods_and_checks": ["DFT, for one domain at 0 K, from structures that the learned potential PET-MAD proposed. Each functional has its own relaxations. Against measurements, the static permittivity of stress-free cells in r²SCAN+rVV10 had errors of −31 to +145% (8 values) in HfO2 and its alloys and −11 to +27% (6 values) in ZrO2 and its alloys."], "members": [{"member": "Hf0.5Zr0.5O2", "r²SCAN+rVV10": 23.6, "r²SCAN": 24.4, "PBEsol": 24.9, "LDA": 23.4, "HSE06": 23.5}, {"member": "HfO2", "r²SCAN+rVV10": 21.7, "r²SCAN": 22.5, "PBEsol": 23.0, "LDA": 21.8, "HSE06": 21.7}, {"member": "ZrO2", "r²SCAN+rVV10": 25.8, "r²SCAN": 26.7, "PBEsol": 27.2, "LDA": 25.4, "HSE06": 25.8}], "agreement": {"margin": 0.3, "all methods": {"on_each_member's_sign": {"agree": 3, "disagree": 0}, "on_each_pair's_order": {"agree": 3, "disagree": 0}}, "r²SCAN against r²SCAN+rVV10": {"on_each_member's_sign": {"agree": 3, "disagree": 0}, "on_each_pair's_order": {"agree": 3, "disagree": 0}, "mean_difference": 0.833, "mean_absolute_difference_as_percent_of_the_mean_size": 3.5, "mean_absolute_difference_in_changes_between_members_as_percent_of_their_mean_size": 2.4}, "PBEsol against r²SCAN+rVV10": {"on_each_member's_sign": {"agree": 3, "disagree": 0}, "on_each_pair's_order": {"agree": 3, "disagree": 0}, "mean_difference": 1.33, "mean_absolute_difference_as_percent_of_the_mean_size": 5.6, "mean_absolute_difference_in_changes_between_members_as_percent_of_their_mean_size": 2.4}, "LDA against r²SCAN+rVV10": {"on_each_member's_sign": {"agree": 3, "disagree": 0}, "on_each_pair's_order": {"agree": 3, "disagree": 0}, "mean_difference": -0.167, "mean_absolute_difference_as_percent_of_the_mean_size": 1.0, "mean_absolute_difference_in_changes_between_members_as_percent_of_their_mean_size": 12.2}, "HSE06 against r²SCAN+rVV10": {"on_each_member's_sign": {"agree": 3, "disagree": 0}, "on_each_pair's_order": {"agree": 3, "disagree": 0}, "mean_difference": -0.0333, "mean_absolute_difference_as_percent_of_the_mean_size": 0.1, "mean_absolute_difference_in_changes_between_members_as_percent_of_their_mean_size": 2.4}}}, {"quantity": "the polar phase's e33, in C/m²", "methods_and_checks": ["DFT, for one domain at 0 K, from structures that the learned potential PET-MAD proposed. Each functional has its own relaxations. Signs are for an axis along the polarisation, as counted from the fluorite structure. This quantity wasn't checked against measurements in HfO2 or ZrO2."], "members": [{"member": "Hf0.5Zr0.5O2", "r²SCAN+rVV10": -1.55, "r²SCAN": -1.41, "PBEsol": -1.44, "LDA": -1.62, "HSE06": -1.37}, {"member": "HfO2", "r²SCAN+rVV10": -1.44, "r²SCAN": -1.34, "PBEsol": -1.36, "LDA": -1.48, "HSE06": -1.35}, {"member": "ZrO2", "r²SCAN+rVV10": -1.69, "r²SCAN": -1.51, "PBEsol": -1.55, "LDA": -1.77, "HSE06": -1.42}], "agreement": {"margin": 0.015, "all methods": {"on_each_member's_sign": {"agree": 3, "disagree": 0}, "on_each_pair's_order": {"agree": 3, "disagree": 0}}, "r²SCAN against r²SCAN+rVV10": {"on_each_member's_sign": {"agree": 3, "disagree": 0}, "on_each_pair's_order": {"agree": 3, "disagree": 0}, "mean_difference": 0.14, "mean_absolute_difference_as_percent_of_the_mean_size": 9.0, "mean_absolute_difference_in_changes_between_members_as_percent_of_their_mean_size": 32.0}, "PBEsol against r²SCAN+rVV10": {"on_each_member's_sign": {"agree": 3, "disagree": 0}, "on_each_pair's_order": {"agree": 3, "disagree": 0}, "mean_difference": 0.11, "mean_absolute_difference_as_percent_of_the_mean_size": 7.1, "mean_absolute_difference_in_changes_between_members_as_percent_of_their_mean_size": 24.0}, "LDA against r²SCAN+rVV10": {"on_each_member's_sign": {"agree": 3, "disagree": 0}, "on_each_pair's_order": {"agree": 3, "disagree": 0}, "mean_difference": -0.0633, "mean_absolute_difference_as_percent_of_the_mean_size": 4.1, "mean_absolute_difference_in_changes_between_members_as_percent_of_their_mean_size": 16.0}, "HSE06 against r²SCAN+rVV10": {"on_each_member's_sign": {"agree": 3, "disagree": 0}, "on_each_pair's_order": {"agree": 3, "disagree": 0}, "mean_difference": 0.18, "mean_absolute_difference_as_percent_of_the_mean_size": 11.5, "mean_absolute_difference_in_changes_between_members_as_percent_of_their_mean_size": 72.0}}}, {"quantity": "the polar phase's d33 with its plane clamped, in pm/V", "methods_and_checks": ["DFT, for one domain at 0 K, from structures that the learned potential PET-MAD proposed. Each functional has its own relaxations. Signs are for an axis along the polarisation, as counted from the fluorite structure. This quantity wasn't checked against measurements in HfO2 or ZrO2."], "members": [{"member": "Hf0.5Zr0.5O2", "r²SCAN+rVV10": -4.28, "r²SCAN": -3.85, "PBEsol": -4.08, "LDA": -4.44, "HSE06": -3.62}, {"member": "HfO2", "r²SCAN+rVV10": -3.81, "r²SCAN": -3.52, "PBEsol": -3.71, "LDA": -3.89, "HSE06": -3.49}, {"member": "ZrO2", "r²SCAN+rVV10": -4.8, "r²SCAN": -4.21, "PBEsol": -4.5, "LDA": -4.97, "HSE06": -3.81}], "agreement": {"margin": 0.05, "all methods": {"on_each_member's_sign": {"agree": 3, "disagree": 0}, "on_each_pair's_order": {"agree": 3, "disagree": 0}}, "r²SCAN against r²SCAN+rVV10": {"on_each_member's_sign": {"agree": 3, "disagree": 0}, "on_each_pair's_order": {"agree": 3, "disagree": 0}, "mean_difference": 0.437, "mean_absolute_difference_as_percent_of_the_mean_size": 10.2, "mean_absolute_difference_in_changes_between_members_as_percent_of_their_mean_size": 30.3}, "PBEsol against r²SCAN+rVV10": {"on_each_member's_sign": {"agree": 3, "disagree": 0}, "on_each_pair's_order": {"agree": 3, "disagree": 0}, "mean_difference": 0.2, "mean_absolute_difference_as_percent_of_the_mean_size": 4.7, "mean_absolute_difference_in_changes_between_members_as_percent_of_their_mean_size": 20.2}, "LDA against r²SCAN+rVV10": {"on_each_member's_sign": {"agree": 3, "disagree": 0}, "on_each_pair's_order": {"agree": 3, "disagree": 0}, "mean_difference": -0.137, "mean_absolute_difference_as_percent_of_the_mean_size": 3.2, "mean_absolute_difference_in_changes_between_members_as_percent_of_their_mean_size": 9.1}, "HSE06 against r²SCAN+rVV10": {"on_each_member's_sign": {"agree": 3, "disagree": 0}, "on_each_pair's_order": {"agree": 3, "disagree": 0}, "mean_difference": 0.657, "mean_absolute_difference_as_percent_of_the_mean_size": 15.3, "mean_absolute_difference_in_changes_between_members_as_percent_of_their_mean_size": 67.7}}}, {"quantity": "the tetragonal phase's mean static permittivity", "methods_and_checks": ["DFT, for one domain at 0 K, from structures that the learned potential PET-MAD proposed. Each functional has its own relaxations. Against measurements, the static permittivity of stress-free cells in r²SCAN+rVV10 had errors of −31 to +145% (8 values) in HfO2 and its alloys and −11 to +27% (6 values) in ZrO2 and its alloys."], "members": [{"member": "Hf0.5Zr0.5O2", "note": "In r²SCAN and HSE06 the tetragonal cell has distorted with the cell's own period, and only 40 to 57% of the Hf and Zr that could have eight bonds keep them. That can halve its permittivity. The other methods are in a less distorted form.", "r²SCAN+rVV10": 54.1, "r²SCAN": 43.9, "PBEsol": 57.1, "LDA": 41.3, "HSE06": 48.7}, {"member": "HfO2", "note": "In r²SCAN+rVV10, r²SCAN, PBEsol and HSE06 the tetragonal cell has distorted with the cell's own period, and only 20 to 77% of the Hf and Zr that could have eight bonds keep them. That can halve its permittivity. The tetragonal phase's ions don't respond linearly to fields of ±1 MV/cm in r²SCAN+rVV10, so its linear values may hold only for much smaller ones.", "r²SCAN+rVV10": 51.5, "r²SCAN": 30.2, "PBEsol": 34.4, "LDA": 43.0, "HSE06": 29.2}, {"member": "ZrO2", "r²SCAN+rVV10": 47.7, "r²SCAN": 56.9, "PBEsol": 50.7, "LDA": 38.5, "HSE06": 54.1}], "agreement": {"margin": 0.4, "all methods": {"on_each_member's_sign": {"agree": 3, "disagree": 0}, "on_each_pair's_order": {"agree": 0, "disagree": 3}}, "r²SCAN against r²SCAN+rVV10": {"on_each_member's_sign": {"agree": 3, "disagree": 0}, "on_each_pair's_order": {"agree": 1, "disagree": 2}, "mean_difference": -7.43, "mean_absolute_difference_as_percent_of_the_mean_size": 26.5, "mean_absolute_difference_in_changes_between_members_as_percent_of_their_mean_size": 476.6}, "PBEsol against r²SCAN+rVV10": {"on_each_member's_sign": {"agree": 3, "disagree": 0}, "on_each_pair's_order": {"agree": 2, "disagree": 1}, "mean_difference": -3.7, "mean_absolute_difference_as_percent_of_the_mean_size": 15.1, "mean_absolute_difference_in_changes_between_members_as_percent_of_their_mean_size": 314.1}, "LDA against r²SCAN+rVV10": {"on_each_member's_sign": {"agree": 3, "disagree": 0}, "on_each_pair's_order": {"agree": 2, "disagree": 1}, "mean_difference": -10.2, "mean_absolute_difference_as_percent_of_the_mean_size": 19.9, "mean_absolute_difference_in_changes_between_members_as_percent_of_their_mean_size": 67.2}, "HSE06 against r²SCAN+rVV10": {"on_each_member's_sign": {"agree": 3, "disagree": 0}, "on_each_pair's_order": {"agree": 1, "disagree": 2}, "mean_difference": -7.1, "mean_absolute_difference_as_percent_of_the_mean_size": 22.2, "mean_absolute_difference_in_changes_between_members_as_percent_of_their_mean_size": 448.4}}}, {"quantity": "the monoclinic phase's mean static permittivity", "methods_and_checks": ["DFT, for one domain at 0 K, from structures that the learned potential PET-MAD proposed. Each functional has its own relaxations. Against measurements, the static permittivity of stress-free cells in r²SCAN+rVV10 had errors of −31 to +145% (8 values) in HfO2 and its alloys and −11 to +27% (6 values) in ZrO2 and its alloys."], "members": [{"member": "Hf0.5Zr0.5O2", "r²SCAN+rVV10": 19.3, "r²SCAN": 19.9, "PBEsol": 20.1, "LDA": 18.9, "HSE06": 19.2}, {"member": "HfO2", "r²SCAN+rVV10": 18.1, "r²SCAN": 18.7, "PBEsol": 18.9, "LDA": 18.0, "HSE06": 18.0}, {"member": "ZrO2", "r²SCAN+rVV10": 20.2, "r²SCAN": 20.7, "PBEsol": 21.0, "LDA": 19.8, "HSE06": 19.9}], "agreement": {"margin": 0.2, "all methods": {"on_each_member's_sign": {"agree": 3, "disagree": 0}, "on_each_pair's_order": {"agree": 3, "disagree": 0}}, "r²SCAN against r²SCAN+rVV10": {"on_each_member's_sign": {"agree": 3, "disagree": 0}, "on_each_pair's_order": {"agree": 3, "disagree": 0}, "mean_difference": 0.567, "mean_absolute_difference_as_percent_of_the_mean_size": 3.0, "mean_absolute_difference_in_changes_between_members_as_percent_of_their_mean_size": 4.8}, "PBEsol against r²SCAN+rVV10": {"on_each_member's_sign": {"agree": 3, "disagree": 0}, "on_each_pair's_order": {"agree": 3, "disagree": 0}, "mean_difference": 0.8, "mean_absolute_difference_as_percent_of_the_mean_size": 4.2, "mean_absolute_difference_in_changes_between_members_as_percent_of_their_mean_size": 0.0}, "LDA against r²SCAN+rVV10": {"on_each_member's_sign": {"agree": 3, "disagree": 0}, "on_each_pair's_order": {"agree": 3, "disagree": 0}, "mean_difference": -0.3, "mean_absolute_difference_as_percent_of_the_mean_size": 1.6, "mean_absolute_difference_in_changes_between_members_as_percent_of_their_mean_size": 14.3}, "HSE06 against r²SCAN+rVV10": {"on_each_member's_sign": {"agree": 3, "disagree": 0}, "on_each_pair's_order": {"agree": 3, "disagree": 0}, "mean_difference": -0.167, "mean_absolute_difference_as_percent_of_the_mean_size": 0.9, "mean_absolute_difference_in_changes_between_members_as_percent_of_their_mean_size": 9.5}}}]}